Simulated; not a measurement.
{"formula": "AuIn5S8", "space_group": "F-43m", "property": "infrared spectrum", "method": {"name": "r²SCAN, from the harmonic vibrations at Γ and the Born charges", "program": "dft", "known_error": "In our tests of r²SCAN on 200 measured infrared and Raman lines of 41 crystals, half of the frequencies were within 1.6% and nine in ten within 7%, soft ones worst, but no intensity was compared with a measurement."}, "notes": ["By symmetry, the optical modes are 3A1 + 3E, seen in Raman spectra alone; 7T2, seen in both Raman and infrared spectra; and 3T1, seen in neither.", "Only a few kinds of bond are examined in naming a mode's motion, so it may also stretch others.", "The lines are at their harmonic, transverse frequencies. Stability away from Γ wasn't calculated. Intensities are areas, averaged over directions and for a mole of the formula as it's written. A relative one has the largest as 100, and is null where symmetry forbids the line. Only the main shares of the kinetic energy are given.", "The remaining notes are on the crystal's structure and ground state.", "The ground state's two gaps alone don't show whether spin–orbit coupling has inverted the bands."], "caution": "Some of these results are doubtful; see the notes after them.", "structure": {"cell": {"a": 10.857}, "sites": [["Au", "4a", 0, 0, 0], ["In", "4c", 0.25, 0.25, 0.25], ["In", "16e", 0.6305, 0.6305, 0.6305], ["S", "16e", 0.3838, 0.3838, 0.3838], ["S", "16e", 0.8684, 0.8684, 0.8684]], "relaxed_in": "r²SCAN", "starting_structure": "a calculated one from the Alexandria database"}, "values": {"infrared_active_lines": 7, "strongest_line_cm-1": null}, "ground_state": {"method": "r²SCAN", "program": "dft", "energy_above_hull_meV_per_atom": 22, "magnetic_order": "none"}, "notes_on_the_results": {"notes": ["In r²SCAN the least direct gap is only 0.28 eV, under our limit of 0.3 eV, below which the response to a field may not be converged. So the spectrum's numbers are only as calculated, and none but the number of lines counts as a value.", "The Born charges, as means over directions and each element's atoms, are 1.19 for Au, 3.47 for In and −2.32 for S. A line's dipole needn't follow from the mean Born charges, since their principal values run from −3.35 to −1.99 for S. A flat surface's strongest phonon polariton, at which the permittivity is −1, lies at 319 cm⁻¹, and most of its motion is that of lines of higher frequency than the one at 208 cm⁻¹.", "Spin–orbit coupling may invert the bands, and these values, which leave it out, could then be far off.", "The remaining notes are on the crystal's structure and ground state.", "In r²SCAN, a gap as narrow as this crystal's is often half the real one, or less."]}, "run_times": {"this_property": ["r²SCAN DFPT Γ-point phonons, permittivity and Born charges with their ground state (14 atoms, 5×5×5 k-mesh, further k-points of its own for the field's response): 1.9 min on 16 vCPUs (Intel Xeon)."]}}